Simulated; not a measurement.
{"formula": "Cs2AgPbF6", "space_group": "Fm-3m", "property": "relaxed structure and formation energy", "method": {"name": "r²SCAN", "program": "dft", "known_error": "On oxides and halides in our tests, it missed measured formation enthalpies by 0.07 eV per atom and volumes by 1% on average. Its competing phases and elements may have used any of our builds. Put on one zero, their energies agreed within 0.13 meV per atom in nine of ten, but about one magnetic run in fifty ended in another state."}, "notes": ["A learned potential took the relaxation's first steps, and DFT finished it. No distortion of lower symmetry was looked for, except any that an order of spins or orbitals brings, so the crystal may be unstable against one.", "The values with spin–orbit coupling rest on a further run, with no atom moved. All the others leave it out. In our tests on four compounds of Pb, formation energies lay 0.12 eV per atom below measured enthalpies on average without the coupling, and 0.03 below with it.", "The hull is built from a list of measured and predicted phases of these elements, in the same method. Most of those were relaxed by a learned potential and then loosely by DFT, which in a few left the potential's cell as it was.", "In our tests the cohesive energies of 22 transition metals missed by 0.4 eV per atom on average, and a compound carries its elements' errors in proportion.", "Without spin–orbit coupling, which lowers free atoms of Tl, Pb, Bi and Po, the cohesive energy is too high.", "The states at the Fermi level are averaged over about 0.1 eV.", "The formation energy is relative to bcc Cs, fcc Ag, fcc Pb and F₂ molecules.", "Our list of phases has no other structure of this formula, so none was compared."], "caution": "Some of these results are doubtful; see the notes after them.", "structure": {"cell": {"a": 9.216}, "sites": [["Cs", "8c", 0.25, 0.25, 0.25], ["Ag", "4a", 0, 0, 0], ["Pb", "4b", 0.5, 0.5, 0.5], ["F", "24e", 0.2495, 0, 0]], "relaxed_in": "r²SCAN", "before_relaxation": {"source": "a calculated one from the Open Quantum Materials Database", "space_group": "Immm", "cell": {"a": 6.303, "b": 6.579, "c": 9.142}, "sites": [["Cs", "4i", 0, 0, 0.246], ["Ag", "2b", 0, 0.5, 0.5], ["Pb", "2d", 0.5, 0, 0.5], ["F", "4j", 0.5, 0, 0.249], ["F", "8n", 0.2534, 0.2504, 0]]}}, "values": {"formation_energy_eV_per_atom": -2.397, "energy_above_hull_meV_per_atom": 6, "cohesive_energy_eV_per_atom": 3.63, "band_gap_eV": 0.0, "states_at_fermi_level_per_eV_per_atom": 0.16, "unenhanced_sommerfeld_coefficient_mJ_per_K2_per_mol_of_atoms": 0.37, "density_g_per_cm3": 5.9, "volume_Å3_per_atom": 19.57, "magnetic_order": "none", "formation_energy_with_spin_orbit_eV_per_atom": -2.363, "band_gap_with_spin_orbit_eV": 0.0, "states_at_fermi_level_with_spin_orbit_per_eV_per_atom": 0.16, "dimensions_of_bonding": 3, "is_polar": false, "nearest_neighbours_Å": {"Ag–F": 2.3, "Pb–F": 2.31, "Cs–F": 3.26}, "neighbours": {"Cs": "12 F at 3.26 Å [CsF₁₂ cuboctahedron]", "Ag": "6 F at 2.30 Å [AgF₆ octahedron]", "Pb": "6 F at 2.31 Å [PbF₆ octahedron]", "F": "1 Ag at 2.30 Å, 1 Pb at 2.31 Å (Ag–F–Pb 180°) and 4 Cs at 3.26 Å"}, "shortest_distances_of_other_pairs_Å": {"Cs–Ag": 3.99, "Cs–Pb": 3.99}, "lowest_mixture_of_other_formulas": [{"formula": "Cs2PbF6", "space_group": "P-3m1", "share_of_atoms": 0.54, "formation_energy_eV_per_atom": -2.656, "structure_is_by_analogy": true}, {"formula": "CsPbF3", "space_group": "Pnma", "share_of_atoms": 0.2, "formation_energy_eV_per_atom": -2.709, "structure_is_by_analogy": true}, {"formula": "Cs2AgF4", "space_group": "Cmce", "share_of_atoms": 0.14, "formation_energy_eV_per_atom": -2.323, "structure_is_from": "the Materials Project"}, {"formula": "Ag2F", "space_group": "P-3m1", "share_of_atoms": 0.12, "formation_energy_eV_per_atom": -0.847, "structure_is_from": "the Materials Project"}], "energy_above_that_mixture_meV_per_atom": 6}, "notes_on_the_results": {"notes": ["The crystal's relaxation began in space group Immm with 10 atoms in the primitive cell, and ended within 0.03 Å of the higher symmetry of space group Fm-3m.", "Through its 6 F, Ag shares corners with 6 Pb. Through its 6 F, Pb shares corners with 6 Ag. That count leaves out Cs.", "No lower state came from starting with parallel or opposed spins.", "In our runs, under 1% of the halogen-rich crystals that began from a measured structure were metals without moments. So the real crystal may distort, split its valences or take moments, and have a gap, though HSE06 seldom opened one in such a metal's own structure."]}, "run_times": {"relaxation_and_ground_state": ["The learned potential PET-MAD, first guess at the structure, which DFT may not use (10 atoms): 12 s on 4 vCPUs (Intel Xeon).", "r²SCAN single point, 6 runs (10 atoms): from 10 s (128 k-points, light settings) to 21 s (5×5×5 k-mesh, spin-polarised, light settings) on 4 vCPUs (Intel Xeon), summing to 88 s.", "r²SCAN single point, 2 runs (20 atoms, 64 k-points, spin-polarised, light settings): 10 to 13 s each on 16 vCPUs (Intel Xeon).", "r²SCAN relaxation, 2 runs (10 atoms, 5 steps): 6 s (192 k-points) and 10 s (480 k-points) on 16 vCPUs (AMD EPYC).", "r²SCAN single point with band energies (10 atoms, 6×6×6 k-mesh, bands at 176 k-points): 6 s on 16 vCPUs (AMD EPYC).", "r²SCAN single point with density of states (10 atoms, 5×5×5 k-mesh, 10×10×10 k-mesh for the density of states): 8 s on 16 vCPUs (AMD EPYC).", "r²SCAN+SOC single point with density of states (10 atoms, 5×5×5 k-mesh, 10×10×10 k-mesh for the density of states): 16 s on 16 vCPUs (AMD EPYC).", "Together these used 25 vCPU-minutes."]}}